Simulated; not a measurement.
{"material": "HfO2 with Sr on 3.12% of the cation sites and Nb on 6.25% of the cation sites, stress-free", "series": ["Fluorite oxides with 1 Sr on cation sites and 2 Nb on cation sites, in a cell of 32 formula units, stress-free: the host changes", "HfO2 with 1 X on cation sites and 2 Nb on cation sites, in a cell of 32 formula units, stress-free: the element X changes", "HfO2 with n Sr on cation sites and 2n Nb on cation sites, in a cell of 32 formula units, stress-free: the number n changes"], "method": "Plane-wave PAW DFT in our DFT code, with static nuclei, in a neutral periodic cell of 32 formula units, Hf29Nb2SrO64. Structures were searched with the learned potential PET-MAD, which also proposed the steps, and relaxed on r²SCAN+rVV10's forces at the k-point (¼, ¼, ¼). Values in r²SCAN, PBEsol and LDA are each relaxed again in that functional, on its own lattice, and HSE06's are single points on the r²SCAN+rVV10 structures. Energies, gaps and charges are taken on four k-points that include Γ, after a search for lower electronic states, which also tries spin in the main method, and in the others if the gap is narrow. A gap is between the last filled and the first empty level there, a defect's included. The smooth cutoff is centred at 570 eV, or 510 eV in HSE06. The cell's edges are free and its angles held. The polar phase's long axis is a, its polar and spacer layers alternate along b, and its polar axis is c. Space groups are those of the pure oxides. The starting state was tested for a plateau by relaxing its atoms further, towards 0.001 eV/Å, and then its cell if they moved, and any fall of over 0.5 meV per formula unit was kept. The reversed states and any minimum on a route weren't tested so. The cations are in one fixed quasi-random arrangement. Coordinations are Hoppe's effective ones, with their weighted bond lengths. The dopants' and vacancies' sites aren't searched again in the reversed state, so it can differ in energy. Uniform reversal is a climbing elastic band on which the rows of anions along c are held in step, as is the ions' net shift along a and b. The atoms are otherwise free. A barrier is its top over the starting state. That top wasn't tested for a second unstable direction, so a lower way may lie beside it. The polarisation is half the charge that a reversal moves along c, by Berry phases. Those phases, and the images' and the reversed state's energies, are at (¼, ¼, ¼). The steepest slope is the field along c at which the band's own path would run downhill throughout. Nothing is relaxed in a field, so it only estimates the intrinsic coercive field. Real films switch by nuclei and moving walls, at lower fields. The free path holds no atoms, and its barrier depends on the cell's size. It was searched with PET-MAD, on which its way between the saddles rests. The other methods have only the saddle that is highest in the main one.", "known_errors": ["The checks against measurements give mean differences, for r²SCAN+rVV10 unless another method is named. Our marks were set beforehand. A value's is in brackets, and changes between compositions or stresses have to be within 50% of their size, with 80% going the right way.", "The polarisation by the tetragonal route, against spontaneous ones inferred from Y-doped HfO2 films: 12% off on 3 values (mark 20%). This met our marks.", "That polarisation, against √3 times the remanent one of (111) HfO2 films with Ce, Y or Zr: 2.1 times as large on 5 values (mark 20%); the changes are 46% off; 2 of 2 go the right way. This missed our marks. A remanent value counts only the part of a film that is polar and switches.", "The steepest slope of a uniform reversal's energy against its polarisation, on the route where it's least, against the coercive fields along c of (111) HfO2 films with Ce, Y or Zr: 7.7 times as large on 5 values (mark 50%). This missed our marks. Films switch by nuclei and moving walls.", "Barriers have no measured values. Other dopants weren't checked, nor the effects of vacancies or strain.", "VASP's r²SCAN+rVV10 differs by 4% on 22 barriers (of 74 meV per formula unit on average).", "In undoped crystals, on 24 barriers (of 106 meV per formula unit on average), the differences from the RPA are 5% for r²SCAN+rVV10, 7% for r²SCAN, 5% for PBEsol, 9% for LDA and 12% for HSE06.", "The free path is searched twice, the second time harder, and the lower sound one is kept. ", "Our DFT code warns that the Berry phases' mesh is coarse, but 2×2×4 k-points changed 15 polarisations by 0.3% at most.", "Another quasi-random arrangement of the dopants changed 48 uniform barriers by 11% on average, and 37 meV per formula unit at most."], "starting_state": {"r²SCAN+rVV10": {"a_b_c_A": [5.242, 5.026, 5.055], "volume_per_cation_site_A3": 33.3, "by_element": {"Nb": {"coordination": 6.6, "bond_A": 2.049, "bader_charge_e": 2.88}, "Hf": {"coordination": 6.7, "bond_A": 2.131, "bader_charge_e": 2.73}, "Sr": {"coordination": 6.9, "bond_A": 2.376, "bader_charge_e": 1.59}, "O": {"coordination": 3.3, "bond_A": 2.125, "bader_charge_e": -1.35}}, "mean_anion_shifts_from_fluorite_A": {"tetragonal_along_a": 0.354, "polar_along_c": 0.289, "antipolar_along_c": 0.287}}, "gap_eV": {"r²SCAN+rVV10": 3.45, "HSE06": 4.56}}, "uniform_reversal": {"by the tetragonal structure": {"motion": "The threefold oxygens go back through their fluorite sites, and the same layers end polar.", "barrier_meV_per_formula_unit": {"r²SCAN+rVV10": 66.8, "r²SCAN": 63.9, "PBEsol": 62.6, "LDA": 63.2, "HSE06": 59.2}, "polarisation_uC_per_cm2": {"r²SCAN+rVV10": 54.1, "r²SCAN": 51.7, "PBEsol": 54.3, "LDA": 56.9}, "steepest_slope_as_a_field_there_and_back_MV_per_cm": {"r²SCAN+rVV10": [15.3, 15.1], "r²SCAN": [14.5, 14.0], "PBEsol": [15.5, 14.9], "LDA": [15.7, 15.5]}, "reversed_state's_energy_meV_per_formula_unit": {"r²SCAN+rVV10": -6.1, "r²SCAN": -6.3, "PBEsol": -5.7, "LDA": -5.6}, "r²SCAN+rVV10": {"band": "It began as a straight one by the undistorted tetragonal structure, since a band by way of the relaxed tetragonal minimum was higher.", "anions'_mean_travel_against_the_cations_A": 0.575, "effective_charge_of_an_anion_over_that_travel_e": -1.96, "images": {"charge_switched_uC_per_cm2": [0.0, 7.2, 14.1, 21.5, 29.0, 35.1, 53.7, 70.0, 77.8, 85.8, 93.4, 100.8, 108.1], "energy_meV_per_formula_unit": [0.0, 8.4, 28.3, 50.4, 63.9, 66.8, 64.3, 60.4, 45.4, 22.4, 2.2, -6.1], "largest_force_left_eV_per_A": 0.03}}, "top": {"r²SCAN+rVV10": {"a_b_c_A": [5.226, 5.062, 5.059], "volume_per_cation_site_A3": 33.46, "by_element": {"Nb": {"coordination": 5.3, "bond_A": 1.987, "bader_charge_e": 2.87}, "Hf": {"coordination": 6.3, "bond_A": 2.124, "bader_charge_e": 2.74}, "Sr": {"coordination": 7.7, "bond_A": 2.415, "bader_charge_e": 1.59}, "O": {"coordination": 3.1, "bond_A": 2.117, "bader_charge_e": -1.35}}, "mean_anion_shifts_from_fluorite_A": {"tetragonal_along_a": 0.297, "polar_along_c": 0.094, "antipolar_along_c": 0.072}}, "gap_eV": {"r²SCAN+rVV10": 3.72, "HSE06": 4.84}}}, "with the layers changing roles": {"motion": "The spacer layers turn polar as the polar ones turn into spacers. Halfway is the Pbcn structure, or the tetragonal one where the antipolar shift vanishes.", "barrier_meV_per_formula_unit": {"r²SCAN+rVV10": 78.3, "r²SCAN": 51.7, "PBEsol": 75.9, "LDA": 121.2, "HSE06": 39.0}, "HSE06_along_the_band": {"about": "The r²SCAN+rVV10 top is image 4, where the start is 0. HSE06 was run on each inner image whose r²SCAN+rVV10 energy over the start is positive and exceeds 80% of HSE06's at that top, and its highest counts as its top. Its own path wasn't relaxed.", "energy_by_image_meV_per_formula_unit": {"2": 27.2, "3": 39.0, "4": 34.0, "5": 12.5, "6": -7.1, "7": 7.1, "8": 24.0, "9": 30.8, "10": 21.3}}, "another_way": "In r²SCAN+rVV10 this band keeps an antipolar shift halfway, as the Pbcn structure does. A second band to the same state, begun by the tetragonal structure, has a barrier of 67.0 meV per formula unit. So this route's other values aren't for the lowest way to that state.", "polarisation_uC_per_cm2": {"r²SCAN+rVV10": 54.2, "r²SCAN": 51.9, "PBEsol": 54.4, "LDA": 57.0}, "steepest_slope_as_a_field_there_and_back_MV_per_cm": {"r²SCAN+rVV10": [14.7, 13.3], "r²SCAN": [11.5, 15.3], "PBEsol": [14.4, 12.6], "LDA": [18.0, 17.1]}, "reversed_state's_energy_meV_per_formula_unit": {"r²SCAN+rVV10": -1.0, "r²SCAN": -1.3, "PBEsol": -0.9, "LDA": -0.5}, "antipolar_shift_near_halfway_A": {"r²SCAN+rVV10": 0.39, "r²SCAN": 0.4, "PBEsol": 0.39, "LDA": 0.38}, "r²SCAN+rVV10": {"anions'_mean_travel_against_the_cations_A": 0.575, "effective_charge_of_an_anion_over_that_travel_e": -1.96, "images": {"charge_switched_uC_per_cm2": [0.0, 10.0, 21.2, 31.3, 40.6, 49.3, 54.2, 59.2, 66.7, 76.1, 86.9, 98.1, 108.4], "energy_meV_per_formula_unit": [0.0, 14.1, 47.3, 71.0, 78.5, 72.1, 63.9, 69.5, 74.1, 66.9, 43.4, 13.1, -1.0], "largest_force_left_eV_per_A": 0.04}}, "top": {"r²SCAN+rVV10": {"a_b_c_A": [5.523, 4.997, 5.126], "volume_per_cation_site_A3": 35.37, "by_element": {"Nb": {"bond_A": 2.006, "bader_charge_e": 2.9}, "Hf": {"bond_A": 2.086, "bader_charge_e": 2.73}, "Sr": {"coordination": 6.5, "bond_A": 2.391, "bader_charge_e": 1.59}, "O": {"coordination": 2.9, "bond_A": 2.082, "bader_charge_e": -1.35}}, "mean_anion_shifts_from_fluorite_A": {"tetragonal_along_a": 0.481, "polar_along_c": 0.083, "antipolar_along_c": 0.313}}, "gap_eV": {"r²SCAN+rVV10": 3.91, "HSE06": 5.03}}}, "across the cation planes": {"motion": "The threefold oxygens go on through a plane of cations, by the Pbcm structure. That moves charge the opposite way to the other two routes.", "barrier_meV_per_formula_unit": {"r²SCAN+rVV10": 153.7, "r²SCAN": 165.7, "PBEsol": 153.0, "LDA": 150.5, "HSE06": 181.0}, "polarisation_uC_per_cm2": {"r²SCAN+rVV10": 67.4, "r²SCAN": 69.1, "PBEsol": 67.4, "LDA": 66.8}, "steepest_slope_as_a_field_there_and_back_MV_per_cm": {"r²SCAN+rVV10": [17.6, 18.4], "r²SCAN": [18.4, 19.7], "PBEsol": [18.4, 19.5], "LDA": [19.1, 20.0]}, "reversed_state's_energy_meV_per_formula_unit": {"r²SCAN+rVV10": -1.0, "r²SCAN": -1.4, "PBEsol": -1.0, "LDA": -0.6}, "r²SCAN+rVV10": {"anions'_mean_travel_against_the_cations_A": 0.689, "effective_charge_of_an_anion_over_that_travel_e": -2.04, "images": {"charge_switched_uC_per_cm2": [0.0, 8.1, 19.2, 33.1, 49.6, 68.3, 87.4, 103.9, 117.1, 127.3, 134.9], "energy_meV_per_formula_unit": [0.0, 10.2, 44.3, 94.0, 136.9, 153.7, 135.4, 90.4, 41.0, 8.6, -1.0], "largest_force_left_eV_per_A": 0.05}}, "top": {"r²SCAN+rVV10": {"a_b_c_A": [5.265, 4.961, 4.992], "volume_per_cation_site_A3": 32.6, "by_element": {"Nb": {"coordination": 5.7, "bond_A": 1.998, "bader_charge_e": 2.86}, "Hf": {"coordination": 6.3, "bond_A": 2.119, "bader_charge_e": 2.72}, "Sr": {"coordination": 6.8, "bond_A": 2.407, "bader_charge_e": 1.58}, "O": {"coordination": 3.0, "bond_A": 2.101, "bader_charge_e": -1.34}}, "mean_anion_shifts_from_fluorite_A": {"tetragonal_along_a": 0.368, "polar_along_c": 0.631, "antipolar_along_c": 0.631}}, "gap_eV": {"r²SCAN+rVV10": 3.66, "HSE06": 4.72}}}}, "easiest_uniform_route": {"r²SCAN+rVV10": "by the tetragonal structure or with the layers changing roles (within 2 meV)", "r²SCAN": "with the layers changing roles", "note": "r²SCAN+rVV10 counts the second band with the layers changing roles. The other methods have only the first bands."}, "lowest_free_path_found": {"search": "PET-MAD relaxed 14 paths, towards 3 reversed states. The one that was kept, by its r²SCAN+rVV10 top, began as the route across the cation planes, taken by single rows of oxygen. It has 4 high summits in PET-MAD, of which r²SCAN+rVV10 refined 1. No path began from the second, lower band with the layers changing roles, which might have led to a lower one.", "barrier_meV_per_formula_unit": {"r²SCAN+rVV10": 56.8, "PBEsol": 55.9, "LDA": 56.1}, "PET-MAD": {"deepest_well_on_the_way_under_both_polar_states_meV_per_formula_unit": 7}, "r²SCAN+rVV10": {"barrier_eV_per_cell": 1.82, "barrier_over_the_lowest_uniform_one": 0.85, "rows_of_oxygen_at_the_top": {"under a fifth of the way": 0, "on their way": 3, "over four fifths of the way": 5}}, "top": {"r²SCAN+rVV10": {"a_b_c_A": [5.234, 5.0, 5.056], "volume_per_cation_site_A3": 33.08, "by_element": {"Nb": {"coordination": 6.4, "bond_A": 2.041, "bader_charge_e": 2.88}, "Hf": {"coordination": 6.6, "bond_A": 2.128, "bader_charge_e": 2.73}, "Sr": {"coordination": 6.8, "bond_A": 2.374, "bader_charge_e": 1.59}, "O": {"coordination": 3.3, "bond_A": 2.12, "bader_charge_e": -1.35}}, "mean_anion_shifts_from_fluorite_A": {"tetragonal_along_a": 0.319, "polar_along_c": 0.81, "antipolar_along_c": 0.809}}, "gap_eV": {"r²SCAN+rVV10": 3.49, "HSE06": 4.62}}}, "changes": {"from": "HfO2, stress-free", "the barrier to uniform reversal by the tetragonal structure, in meV per formula unit": {"r²SCAN+rVV10": -18.8, "r²SCAN": -20.7, "PBEsol": -17.2, "LDA": -15.7, "HSE06": -21.0, "methods_agree_on_the_sign": "yes"}, "the barrier to uniform reversal with the layers changing roles, in meV per formula unit": {"r²SCAN+rVV10": -14.5, "r²SCAN": -13.8, "PBEsol": -14.4, "LDA": -13.4, "HSE06": -13.0, "methods_agree_on_the_sign": "yes"}, "the barrier to uniform reversal across the cation planes, in meV per formula unit": {"r²SCAN+rVV10": -14.0, "r²SCAN": -16.3, "PBEsol": -17.5, "LDA": -15.7, "HSE06": -19.1, "methods_agree_on_the_sign": "yes"}, "the barrier on the lowest free path found, in meV per formula unit": {"r²SCAN+rVV10": -4.1, "PBEsol": -4.1, "LDA": -3.6, "methods_agree_on_the_sign": "yes"}, "the polarisation that reverses by the tetragonal structure, in μC/cm²": {"r²SCAN+rVV10": 0.2, "r²SCAN": -0.5, "PBEsol": -0.1, "LDA": 0.0, "methods_agree_on_the_sign": "too close to tell"}, "the polarisation that reverses across the cation planes, in μC/cm²": {"r²SCAN+rVV10": -0.8, "r²SCAN": -0.2, "PBEsol": -0.3, "LDA": -0.6, "methods_agree_on_the_sign": "too close to tell"}}, "r²SCAN+rVV10_structure_at_the_top_by_the_tetragonal_structure": {"cell_A": [[10.451, 0.0, 0.0], [0.0, 10.125, 0.0], [0.0, 0.0, 10.118]], "fractional_positions": {"Nb": "0.0074 0.0015 0.0146; 0.5070 0.5101 0.5048", "Hf": "0.0021 0.0002 0.5135; 0.9988 0.2503 0.2668; 0.9877 0.2494 0.7665; 0.0077 0.5015 0.0153; 0.0029 0.5009 0.5137; 0.9926 0.7437 0.2596; 0.9976 0.7441 0.7632; 0.2492 0.0028 0.2667; 0.2462 0.9982 0.7629; 0.2571 0.2508 0.0170; 0.2466 0.2414 0.5149; 0.2437 0.4959 0.7663; 0.2579 0.7444 0.0126; 0.2470 0.7498 0.5124; 0.5096 0.0030 0.0087; 0.5078 0.0052 0.5110; 0.4978 0.2457 0.2583; 0.4858 0.2502 0.7575; 0.5053 0.4973 0.0166; 0.4915 0.7533 0.2629; 0.4914 0.7431 0.7604; 0.7478 0.9975 0.2633; 0.7404 0.0094 0.7589; 0.7522 0.2533 0.0112; 0.7546 0.2489 0.5085; 0.7499 0.4979 0.2625; 0.7419 0.5076 0.7634; 0.7484 0.7462 0.0154; 0.7588 0.7513 0.5133", "Sr": "0.2491 0.5026 0.2682", "O": "0.1564 0.1313 0.1398; 0.1019 0.1212 0.3886; 0.1423 0.1305 0.6447; 0.0923 0.1222 0.8934; 0.0919 0.3753 0.1457; 0.1368 0.3683 0.4193; 0.0786 0.3945 0.6688; 0.1560 0.3783 0.9064; 0.1297 0.6502 0.1306; 0.0961 0.6375 0.4002; 0.1513 0.6314 0.6430; 0.1014 0.6229 0.8849; 0.0822 0.8998 0.1551; 0.1547 0.8831 0.4010; 0.0925 0.8835 0.6524; 0.1630 0.8846 0.9068; 0.4060 0.1071 0.1446; 0.3531 0.1365 0.3845; 0.3939 0.1070 0.6402; 0.3476 0.1235 0.8889; 0.3683 0.3552 0.1390; 0.4154 0.3773 0.4119; 0.3265 0.3471 0.6606; 0.4054 0.3761 0.8928; 0.4047 0.6286 0.1293; 0.3720 0.6402 0.4054; 0.4048 0.5976 0.6435; 0.3498 0.6253 0.8821; 0.3351 0.8591 0.1581; 0.4028 0.8866 0.3956; 0.3392 0.8517 0.6585; 0.4137 0.8681 0.9022; 0.6544 0.1306 0.1412; 0.6061 0.1311 0.3902; 0.6427 0.1407 0.6400; 0.5978 0.1365 0.8884; 0.6042 0.3831 0.1530; 0.6558 0.3893 0.4086; 0.5770 0.3972 0.6510; 0.6561 0.3881 0.9018; 0.6486 0.6296 0.1433; 0.6049 0.6271 0.3895; 0.6474 0.6372 0.6382; 0.6004 0.6328 0.8911; 0.5927 0.8843 0.1497; 0.6543 0.8804 0.4004; 0.5898 0.8898 0.6542; 0.6675 0.8909 0.9045; 0.9086 0.1085 0.1384; 0.8529 0.1216 0.3875; 0.8935 0.1209 0.6390; 0.8474 0.1215 0.8908; 0.8450 0.3538 0.1570; 0.8987 0.3711 0.3991; 0.8321 0.3654 0.6545; 0.9028 0.3700 0.9041; 0.8928 0.6078 0.1431; 0.8516 0.6234 0.3897; 0.8967 0.6213 0.6406; 0.8503 0.6282 0.8878; 0.8394 0.8562 0.1558; 0.9037 0.8700 0.4006; 0.8425 0.8688 0.6556; 0.9218 0.8713 0.9110"}}, "run_times": ["tighter r²SCAN+rVV10 relaxations of the phases in our DFT code, 15 runs (96 atoms): 62 to 129 s each on 8 vCPUs (AMD EPYC 9755).", "one route's r²SCAN+rVV10 relaxations and elastic bands in our DFT code, with starts and steps from PET-MAD, 5 runs (96 atoms): 717 to 1,239 s each on 8 vCPUs (AMD EPYC 9755).", "a search for paths with PET-MAD, and its r²SCAN+rVV10 saddles in our DFT code, 2 runs (96 atoms): 1,402 to 1,898 s each on 16 vCPUs (AMD EPYC 9755).", "r²SCAN+rVV10 single points in our DFT code, with a search for lower electronic states and Bader charges (96 atoms): 2,123 s on 8 vCPUs (AMD EPYC 9755).", "the phases, bands and saddle relaxed again in r²SCAN, in our DFT code, with steps from PET-MAD (96 atoms): 2,726 s on 8 vCPUs (AMD EPYC 9755).", "tighter r²SCAN relaxations of the phases in our DFT code (96 atoms): 397 s on 8 vCPUs (AMD EPYC 9755).", "r²SCAN single points in our DFT code, with a search for lower electronic states (96 atoms): 1,279 s on 8 vCPUs (AMD EPYC 9755).", "the phases, bands and saddle relaxed again in PBEsol, in our DFT code, with steps from PET-MAD (96 atoms): 1,876 s on 8 vCPUs (AMD EPYC 9755).", "tighter PBEsol relaxations of the phases in our DFT code (96 atoms): 372 s on 8 vCPUs (AMD EPYC 9755).", "PBEsol single points in our DFT code, with a search for lower electronic states (96 atoms): 249 s on 8 vCPUs (AMD EPYC 9755).", "the phases, bands and saddle relaxed again in LDA, in our DFT code, with steps from PET-MAD (96 atoms): 2,733 s on 8 vCPUs (AMD EPYC 9755).", "tighter LDA relaxations of the phases in our DFT code (96 atoms): 234 s on 8 vCPUs (AMD EPYC 9755).", "LDA single points in our DFT code, with a search for lower electronic states (96 atoms): 260 s on 8 vCPUs (AMD EPYC 9755).", "HSE06 single points in our DFT code, with a search for lower electronic states, 2 runs (96 atoms): 82 to 112 s each on one H100.", "r²SCAN+rVV10 single points in our DFT code, with a search for lower electronic states and Berry phases (96 atoms): 2,980 s on 8 vCPUs (AMD EPYC 9755).", "r²SCAN single points in our DFT code, with a search for lower electronic states and Berry phases (96 atoms): 2,566 s on 8 vCPUs (AMD EPYC 9755).", "PBEsol single points in our DFT code, with a search for lower electronic states and Berry phases (96 atoms): 849 s on 8 vCPUs (AMD EPYC 9755).", "LDA single points in our DFT code, with a search for lower electronic states and Berry phases (96 atoms): 705 s on 8 vCPUs (AMD EPYC 9755).", "r²SCAN+rVV10 single points in our DFT code, with a search for lower electronic states, 3 runs (96 atoms): 211 to 403 s each on 8 vCPUs (AMD EPYC 9755)."]}